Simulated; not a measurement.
{"formula": "Rb2AgGaF6", "space_group": "Fm-3m", "property": "relaxed structure and formation energy", "method": {"name": "r²SCAN", "program": "dft", "known_error": "On oxides and halides in our tests, it missed measured formation enthalpies by 0.07 eV per atom and volumes by 1% on average. Its competing phases and elements may have used any of our builds. Put on one zero, their energies agreed within 0.13 meV per atom in nine of ten, but about one magnetic run in fifty ended in another state."}, "notes": ["A learned potential took the relaxation's first steps, and DFT finished it. No distortion of lower symmetry was looked for, except any that an order of spins or orbitals brings, so the crystal may be unstable against one.", "The hull is built from a list of measured and predicted phases of these elements, in the same method. Most of those were relaxed by a learned potential and then loosely by DFT, which in a few left the potential's cell as it was.", "In our tests the cohesive energies of 22 transition metals missed by 0.4 eV per atom on average, and a compound carries its elements' errors in proportion.", "The formation energy is relative to bcc Rb, fcc Ag, α-Ga and F₂ molecules.", "Our list of phases has no other structure of this formula, so none was compared.", "The relaxed crystal is itself among the listed phases, one from the Materials Project.", "r²SCAN puts Cu's and Ag's filled d levels too high, so such a compound's gap is typically 1 to 2 eV too narrow, and can close."], "structure": {"cell": {"a": 8.604}, "sites": [["Rb", "8c", 0.25, 0.25, 0.25], ["Ag", "4a", 0, 0, 0], ["Ga", "4b", 0.5, 0.5, 0.5], ["F", "24e", 0.2794, 0, 0]], "relaxed_in": "r²SCAN", "before_relaxation": {"source": "a calculated one from the Materials Project", "space_group": "Fm-3m", "cell": {"a": 8.789}, "sites": [["Rb", "8c", 0.25, 0.25, 0.25], ["Ag", "4a", 0, 0, 0], ["Ga", "4b", 0.5, 0.5, 0.5], ["F", "24e", 0.28, 0, 0]]}}, "values": {"formation_energy_eV_per_atom": -2.694, "energy_above_hull_meV_per_atom": 0, "cohesive_energy_eV_per_atom": 3.94, "band_gap_eV": 3.05, "gap_is_direct": true, "least_direct_gap_eV": 3.05, "density_g_per_cm3": 4.82, "volume_Å3_per_atom": 15.92, "magnetic_order": "none", "dimensions_of_bonding": 3, "is_polar": false, "nearest_neighbours_Å": {"Ga–F": 1.9, "Ag–F": 2.4, "Rb–F": 3.05}, "neighbours": {"Rb": "12 F at 3.05 Å [RbF₁₂ cuboctahedron]", "Ag": "6 F at 2.40 Å [AgF₆ octahedron]", "Ga": "6 F at 1.90 Å [GaF₆ octahedron]", "F": "1 Ga at 1.90 Å, 1 Ag at 2.40 Å (Ga–F–Ag 180°) and 4 Rb at 3.05 Å"}, "shortest_distances_of_other_pairs_Å": {"Rb–Ag": 3.73, "Rb–Ga": 3.73}, "lowest_mixture_of_other_formulas": [{"formula": "Rb2GaF5", "space_group": "Pnma", "share_of_atoms": 0.8, "formation_energy_eV_per_atom": -3.056, "structure_is_by_analogy": true}, {"formula": "AgF", "space_group": "P6_3/mmc", "share_of_atoms": 0.2, "formation_energy_eV_per_atom": -1.159, "structure_is_from": "our own calculations"}], "energy_above_that_mixture_meV_per_atom": -18}, "notes_on_the_results": {"notes": ["Through its 6 F, Ag shares corners with 6 Ga. Through its 6 F, Ga shares corners with 6 Ag. That count leaves out Rb.", "The AgF in the mixture lies 20 meV per atom below a measured form, which is in space group Fm-3m (COD 9008598).", "No moments survive from a start with parallel spins.", "The band gap is direct, at Γ. The valence bands are as high at X, to within 0.01 eV."]}, "run_times": {"relaxation_and_ground_state": ["The learned potential PET-MAD, first guess at the structure, which DFT may not use (10 atoms): 12 s on 4 vCPUs (Intel Xeon).", "r²SCAN single point, 2 runs (10 atoms): 5 s (6×6×6 k-mesh) and 6 s (4×4×4 k-mesh, spin-polarised) on 4 vCPUs (AMD EPYC).", "r²SCAN relaxation (10 atoms, 4×4×4 k-mesh, 3 steps): 5 s on 4 vCPUs (AMD EPYC).", "r²SCAN single point with band energies, 2 runs (10 atoms, 4×4×4 k-mesh): 5 s (bands at 11 k-points) and 6 s (bands at 32 k-points) on 4 vCPUs (AMD EPYC).", "Together these used 2.6 vCPU-minutes."]}}